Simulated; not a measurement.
{"formula": "La2CoMnO6", "space_group": "P2_1/c", "property": "refractive index and optical absorption", "method": {"name": "r²SCAN+U by independent particles, moved to HSE06's gap, without excitons, local fields, phonons or spin–orbit coupling", "program": "dft", "known_error": "We have no test on magnets, and in our tests on 54 other crystals with direct gaps over 1.2 eV, it missed the refractive index measured below the gap by 3% on average."}, "notes": ["In a magnet one shift for all transitions is crude, and those within an ion's own shell, which colour many such crystals, are missing. r²SCAN+U misplaces the f levels of La, so the transitions from or to them are unreliable.", "The onsets share the error of HSE06's gap. In our tests on 44 magnetic insulators of 3d metals, HSE06 missed the measured gap, mostly an edge of absorption, by 0.7 eV on average, and was usually too wide.", "Coordinates of k are in the reciprocal axes of the conventional cell.", "The remaining notes are on the crystal's structure and ground state.", "In our tests on oxides, the gap in r²SCAN with a U missed measured ones by 0.5 eV on average, and was about as often too wide as too narrow.", "r²SCAN+U can choose the wrong magnetic order, or give one to a crystal that really has none."], "caution": "Some of these results are doubtful; see the notes after them.", "values": {"refractive_index_at_long_wavelengths": 2.42, "electronic_permittivity": 5.86, "refractive_index_at_589_nm": 2.62, "refractive_index_at_589_nm_by_polarisation": {"nearly perpendicular to the ab plane": 2.6, "along b": 2.62, "at 5° from a": 2.63}, "birefringence_at_long_wavelengths": 0.024, "birefringence_at_589_nm": 0.027, "abbe_number": null, "onset_of_direct_absorption_at_1_per_μm_eV": 3.04, "onset_above_band_gap_eV": 0.6, "onset_of_direct_absorption_at_10_per_μm_eV": 3.08, "direct_absorption_at_589_nm_per_μm": 0, "efficiency_of_an_ideal_solar_cell_0.5_μm_thick_by_direct_absorption_percent": 3.2}, "measured": ["Measured: electronic permittivity 4.9 (monoclinic ordered double perovskite, ceramic, 300 K, infrared reflectivity fit).", "Measured: electronic permittivity 3.84 (monoclinic double perovskite, ceramic, 300 K, infrared reflectivity)."], "structure": {"cell": {"a": 5.521, "b": 5.518, "c": 9.559, "beta": 125.54}, "sites": [["La", "4e", 0.2443, 0.0294, 0.7502], ["Co", "2a", 0, 0, 0], ["Mn", "2d", 0.5, 0, 0.5], ["O", "4e", 0.1948, 0.2133, 0.4629], ["O", "4e", 0.2508, 0.7299, 0.4617], ["O", "4e", 0.3298, 0.0107, 0.2595]], "relaxed_in": "r²SCAN+U (U = 2.3 eV on Co and 1.7 eV on Mn)", "starting_structure": "a calculated one from the Materials Project"}, "ground_state": {"method": "r²SCAN+U", "program": "dft", "energy_above_hull_meV_per_atom": 0, "magnetic_order": "ferromagnetic"}, "notes_on_the_results": {"notes": ["Every transition is moved up by 0.95 eV, which makes the least direct gap 3.04 eV, as in HSE06. The band gap in HSE06 is 2.45 eV, and without phonons nothing is absorbed between the two.", "The transition across r²SCAN+U's least direct gap, at the zone-boundary point k = (0.5, 0, −1), is allowed: its Kane energy 2|p|²/m is 1.56 eV, as a mean over polarisations. That is summed over the 2 transitions within about 0.03 eV of the lowest. Another strong transition lies only 0.10 eV higher, and isn't counted.", "The polarisations' onsets lie close together: their spread, from where one reaches 1 per μm to where all do, is 0.02 eV.", "Up to 10 eV, the mean ε₂, smoothed, has peaks of 8.9 at 3.2 eV and 4.6 at 5.9 eV.", "The mean index rises by 0.2303 from 656 to 486 nm, for an Abbe number of 7.0, which doesn't count, since with phonons the crystal would absorb some of that light across its indirect gap.", "Sunlight (AM1.5G) offers 6.9 mA/cm² above the band gap of 2.45 eV, of which a film 500 nm thick on a mirror, with no reflection at its front, absorbs 1.6 by direct transitions. With only the radiative loss of a perfect absorber with that gap, a film's efficiency would be 3.2%. With so indirect a gap a real film also absorbs with a phonon's help, as silicon does, and could be far more efficient."]}, "run_times": {"this_property": ["HSE06 single point with band energies (20 atoms, 32 k-points, bands at 2 k-points, spin-polarised): 1.8 min on 16 vCPUs (AMD EPYC).", "r²SCAN+U single point with independent-particle optics, 2 runs (20 atoms, 200 k-points, spin-polarised): 80 s (1 k-point for the optics, 96 empty bands) and 27 min (123 empty bands) on 16 vCPUs (AMD EPYC).", "Together these used 8.1 vCPU-hours."]}}